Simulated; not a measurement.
{"formula": "YSc2AlO", "space_group": "P4/mmm", "property": "orbital make-up of the electronic states", "method": {"name": "r²SCAN, with Löwdin's projections of the states", "program": "our DFT code", "known_error": "In our tests on 61 crystals, our DFT code and VASP agreed within 0.05 eV on a centre and 1 point on a share nine times in ten, but another choice of orbitals often changes a share by 10 to 60% of itself, and typically moves a centre by 0.1 eV, or by 0.3 for an early metal's d and 0.7 for a metal's p."}, "notes": ["Our DFT code projects the states on free atoms' orbitals, made orthogonal by Löwdin's method, and our own script averages over energy, so counts and shares are approximate.", "A shell's centre is the mean energy of the middle 80% of its filled states, over all its element's atoms, and its marks are the means around their 10% and 90% points. Its count includes its share of the bonds, so a formally empty shell has one too.", "What a shell has below the lowest energy that is counted, as in the 2s bands of N, O and F, is left out, so its count can be short.", "Energies are from the Fermi level, and states are counted down to −12 eV. A shell may have gaps between its marks, so its centre is a mean and needn't be a level. Weight in a distant band can pull a mark far out, and the centre too.", "Densities of states are of both spins, and are converged to about 5%, except beside narrow peaks and in dips. Those at the Fermi level are averaged over about 0.1 eV, so beside a steep edge they take in its tail.", "The rest of the states lies in shells that aren't named, such as most elements' outer s, or in no orbital, as between the atoms. Most metals' empty p shells aren't projected on, so their neighbours' counts and shares take in part of that weight.", "The d shells of Y and Sc are wide enough to take in part of the neighbours' states, so their weight in the filled states and at the Fermi level can be too high."], "values": {"filled_shells": {"Y 4d": {"electrons_per_atom": 2.2, "centre_eV": -2.35, "lower_mark_eV": -6.6, "upper_mark_eV": -0.3}, "Sc 3d": {"electrons_per_atom": 1.8, "centre_eV": -1.95, "lower_mark_eV": -6.6, "upper_mark_eV": -0.2}, "Al 3p": {"electrons_per_atom": 2.6, "centre_eV": -2.12, "lower_mark_eV": -3.4, "upper_mark_eV": -1.3}, "O 2p": {"electrons_per_atom": 4.9, "centre_eV": -6.89, "lower_mark_eV": -7.6, "upper_mark_eV": -6.1}}, "states_at_the_fermi_level_per_eV_per_atom": 0.74, "mean_states_per_eV_per_atom_in_ranges_from_the_fermi_level": {"−1.5 to 0 eV": 0.46, "−0.3 to 0 eV": 0.63, "0 to 0.3 eV": 0.84, "0 to 1.5 eV": 1.0}, "shares_at_the_fermi_level_percent": {"Sc 3d": 60, "Y 4d": 28, "Al 3p": 2, "O 2p": 2, "the rest": 8}, "states_at_the_fermi_level_per_eV_per_atom_of_its_element": {"Y 4d": 1.01, "Sc 3d": 1.1, "Al 3p": 0.086, "O 2p": 0.071}}, "structure": {"cell": {"a": 4.407, "c": 4.688}, "sites": [["Y", "1a", 0, 0, 0], ["Sc", "2e", 0, 0.5, 0.5], ["Al", "1c", 0.5, 0.5, 0], ["O", "1b", 0, 0, 0.5]], "relaxed_in": "r²SCAN", "starting_structure": "a calculated one from the Alexandria database"}, "ground_state": {"method": "r²SCAN", "program": "our DFT code", "energy_above_hull_meV_per_atom": 27, "magnetic_order": "none"}, "notes_on_the_results": {"notes": ["Within 1.5 eV of the Fermi level the density of states, per eV and atom and averaged over about 0.1 eV, is highest (1.44) at +0.80 eV. Within 1.5 eV of the Fermi level it is lowest (0.19) at −0.95 eV."]}, "run_times": {"this_property": ["Our DFT code, r²SCAN single point with density of states (5 atoms, 8×8×8 k-mesh, 3,150-point k-mesh for the density of states): 22 s on 4 vCPUs (AMD EPYC)."]}}